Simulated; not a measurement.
{"formula": "K3Cr2P3S12", "space_group": "P2_1/c", "property": "a calculation that gave no result", "of": "relaxed structure and ground state", "method": {"name": "MS2", "program": "VASP 6.6.1", "in_general": "The crystal is relaxed with density functional theory in VASP, a plane-wave PAW code, using MS2, a meta-GGA functional, with spin. DFT starts from a learned potential's guess (PET-MAD or PET-OMat) where that lies near the starting structure, and from the starting structure too where the guess goes far. A few collinear magnetic orders are tried wherever a moment survives, and the relaxation keeps the starting symmetry unless such an order lowers it. All this is at 0 K, for perfectly ordered crystals, without zero-point energy, spin–orbit coupling, a Hubbard U or long-range dispersion forces. VASP gives the energies, forces and stresses, and our own optimiser moves the atoms and the cell, with the stress corrected for the finite cutoff. In our tests, runs on one structure settled in states up to 0.17 eV per atom apart, and volumes were up to 8% too small."}, "notes": ["Its times may leave out other runs that it had begun."], "structure": {"relaxed_in": null, "starting_structure": "a measured one from the Crystallography Open Database", "before_relaxation": {"space_group": "P2_1/c", "cell": {"a": 9.733, "b": 12.061, "c": 19.311, "beta": 112.65}, "sites": [["K", "4e", 0.2, 0.1284, 0.203], ["K", "4e", 0.279, 0.0841, 0.551], ["K", "4e", 0.29, 0.1001, 0.886], ["Cr", "4e", 0.218, 0.7272, 0.781], ["Cr", "4e", 0.2227, 0.7207, 0.6046], ["P", "4e", 0.027, 0.1618, 0.354], ["P", "4e", 0.244, 0.7408, 0.462], ["P", "4e", 0.487, 0.6349, 0.746], ["S", "4e", 0.064, 0.6675, 0.665], ["S", "4e", 0.071, 0.628, 0.067], ["S", "4e", 0.091, 0.607, 0.253], ["S", "4e", 0.103, 0.668, 0.876], ["S", "4e", 0.115, 0.609, 0.474], ["S", "4e", 0.247, 0.1703, 0.387], ["S", "4e", 0.286, 0.123, 0.722], ["S", "4e", 0.358, 0.684, 0.399], ["S", "4e", 0.381, 0.56, 0.64], ["S", "4e", 0.383, 0.679, 0.062], ["S", "4e", 0.395, 0.703, 0.233], ["S", "4e", 0.411, 0.582, 0.832]]}}, "notes_on_the_results": {"notes": ["VASP ran short of memory."]}, "run_times": {"this_calculation": ["The learned potential PET-OMat, first guess at the structure, which DFT may not use (80 atoms): 22 s on 4 vCPUs (AMD EPYC).", "VASP, MS2 single point, 8 runs (80 atoms, 4 k-points, light settings): from 37 min (spin-polarised) to 3.2 h on 16 vCPUs, summing to 8.8 h.", "VASP, MS2 single point, 2 runs (80 atoms, 12 k-points, spin-polarised): 58 min to 1.7 h each on 32 vCPUs (AMD EPYC).", "The learned potential PET-OMat, finite-difference Hessian to precondition DFT's relaxation, 2 runs (80 atoms): 29 to 30 s each on 4 vCPUs (AMD EPYC).", "VASP, MS2 relaxation, out of memory (80 atoms, 4 k-points, spin-polarised): 25 min on 32 vCPUs (AMD EPYC).", "VASP, check of an input that wasn't run, unfinished, 3 runs: 1 to 2 s each on 32 vCPUs (AMD EPYC), summing to 5 s.", "VASP, MS2 relaxation, 2 runs (80 atoms, spin-polarised): 5.2 h (4 k-points, 4 steps) and 9.2 h (2 k-points, 13 steps) on 32 vCPUs (Intel Xeon).", "VASP, MS2 single point, out of memory, 2 runs (80 atoms, 12 k-points, spin-polarised): 44 to 50 min each on 32 vCPUs (AMD EPYC).", "VASP, MS2 single point with band energies, out of memory, 2 runs (80 atoms, 12 k-points, spin-polarised): 42 to 43 min each on 32 vCPUs (AMD EPYC).", "Together these used 794 vCPU-hours."]}}